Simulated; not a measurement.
{"formula": "Rb2Ac2NpS6", "space_group": "C2/m", "property": "effective masses", "method": {"name": "r²SCAN+rVV10 without spin–orbit coupling or phonons, as the bare bands' conductivity masses, averaged over each edge's carriers at 300 K", "program": "The DFT code and BoltzTraP2 26.3.1"}, "notes": ["A carrier's mass is the harmonic mean over directions.", "The distance to the next band is the least at one k-point, among the states within 0.1 eV of the edge.", "A density-of-states mass is that of one band with both spins which would hold as many carriers.", "The moments are held in their order, which a real crystal may have lost at 300 K. Another order, even of nearly the same energy, can halve or double a heavy mass.", "Values are capped at 50 mₑ. A heavier mass is only rough, and the interpolation's noise can make it far too light.", "In reality an actinide's 5f bands are much changed by spin–orbit coupling and by correlation, which are left out, so the figures for any edge that is made of them are only a rough guide.", "Coordinates of k are in the reciprocal axes of the conventional cell.", "The remaining notes are on the crystal's structure and ground state.", "A partly filled 5f shell has several states in r²SCAN, and a calculation can end in one that is up to 0.1 eV per atom above the lowest, with another gap and another ranking of the magnetic orders.", "The ground state's moments on neptunium are the spins alone, without the orbital moments that spin–orbit coupling brings. The real moments on neptunium, and their order, may be quite different, or they may vanish.", "r²SCAN puts the filled 5f levels of neptunium too high and the empty ones too low, so the real gap may be much wider than r²SCAN's.", "With spin–orbit coupling a gap in r²SCAN+rVV10 is usually too narrow, so it needn't be nearer the real one than the gap without.", "r²SCAN+rVV10 can choose the wrong magnetic order, or give one to a crystal that really has none."], "caution": "Some of these results are doubtful; see the notes after them.", "values": {"electron_mass_mₑ": 8.8, "electron_masses_by_direction_mₑ": {"along b": 5.0, "at 2° from a": 7.8, "at 2° from the normal to the ab plane": "over 50"}, "electron_density_of_states_mass_mₑ": 8.5, "effective_density_of_conduction_states_at_300_K_per_cm3": 6.2e+20, "conduction_bottom_at": "zone-boundary point k = (0.5, 0.5, −0.5)", "distance_to_the_next_conduction_band_of_its_spin_eV": 0.0, "distance_to_the_conduction_bottom_of_the_other_spin_eV": 0.62, "hole_mass_mₑ": 5.8, "hole_masses_by_direction_mₑ": {"along b": 3.1, "along a": 5.4, "normal to the ab plane": "over 50"}, "hole_density_of_states_mass_mₑ": 6.1, "effective_density_of_valence_states_at_300_K_per_cm3": 3.8e+20, "valence_top_at": "zone-boundary point k = (0, 1, 0.5)", "distance_to_the_next_valence_band_of_its_spin_eV": 0.01, "distance_to_the_valence_top_of_the_other_spin_eV": 0.62}, "structure": {"cell": {"a": 7.511, "b": 12.801, "c": 8.065, "beta": 108.03}, "sites": [["Rb", "4g", 0, 0.1707, 0], ["Ac", "4h", 0, 0.335, 0.5], ["Np", "2c", 0, 0, 0.5], ["S", "4i", 0.2359, 0, 0.3049], ["S", "8j", 0.2182, 0.1558, 0.6942]], "relaxed_in": "r²SCAN+rVV10", "starting_structure": "a calculated one from the Alexandria database"}, "ground_state": {"method": "r²SCAN+rVV10", "program": "dft", "energy_above_hull_meV_per_atom": 70, "magnetic_order": "ferromagnetic", "kind_of_order_is_decided_in_this_method": false}, "notes_on_the_results": {"notes": ["Electrons, whose edge lies at the zone-boundary point k = (0.5, 0.5, −0.5): 5.04 mₑ along b, 7.75 at 2° from a and 79 at 2° from the normal to the ab plane, with a harmonic mean of 8.82. Their density-of-states mass, that of one band with both spins which would hold as many carriers as all their valleys do, is 8.49 mₑ. At the edge's own wavevector, the next band of its spin lies 0.07 eV higher. Among the states within 0.1 eV of the edge, that vertical distance falls to zero. The other spin's edge lies about 0.62 eV higher.", "Holes, whose edge lies at the zone-boundary point k = (0, 1, 0.5): 3.15 mₑ along b, 5.43 along a and 53 normal to the ab plane, with a harmonic mean of 5.76. Their density-of-states mass, that of one band with both spins which would hold as many carriers as all their valleys do, is 6.13 mₑ. At the edge's own wavevector, the next band of its spin lies 0.11 eV lower. Among the states within 0.1 eV of the edge, that vertical distance falls to about 0.01 eV. The other spin's edge lies about 0.62 eV lower.", "The gap of these bands, 1.45 eV, is well under HSE06's, 2.82, so their edges may be other states than the real ones, or have other shapes.", "The remaining notes are on the crystal's structure and ground state.", "The magnetic order is undecided, since the lowest states are too close to rank with confidence. The spins lie 7.4 Å or more apart and hardly couple, so they would be paramagnetic at all but the lowest temperatures.", "The gap depends on the order: in r²SCAN+rVV10 and on the same k-points, another state, with opposed spins and no net moment, has a gap that is 0.08 eV wider."], "on_the_method": {"known_error": "We have no test on magnets or on bands as narrow as its electrons' and holes', whose masses depend strongly on the functional, and whose real carriers often hop as small polarons."}}, "run_times": {"this_property": ["r²SCAN+rVV10 single point with band energies, 5 runs (11 atoms, 144 k-points, spin-polarised): from 2.1 min (bands at 320 k-points) to 7.2 min (bands at 139 k-points) on 16 vCPUs, summing to 25 min.", "BoltzTraP2, band interpolation and Boltzmann transport (11 atoms, 7 bands, 448 irreducible k-points): 7 s on 4 vCPUs (Intel Xeon).", "Together these used 6.6 vCPU-hours."]}}